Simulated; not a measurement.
{"material": "amorphous Hf₀.₅Sr₀.₅O₁.₂₉N₀.₁₄ on GaN", "family": "amorphous insulators on GaN and silicon carbide", "design": {"channel": "GaN", "host": "Hf", "guest": "Sr", "share": 0.5, "nitrogen": 0.1}, "what": "one cell of amorphous Hf₀.₅Sr₀.₅O₁.₂₉N₀.₁₄", "formula": "Hf21Sr21N6O54", "method": "Quenched from the melt with the learned potential PET-MAD, which also gave the vibrations, and relaxed with its cell in r²SCAN (our DFT code). The gap with vibrations is from one snapshot, so its difference from the gap at rest is noisy. A gap is at Γ. It passes over one filled level for every 20 anions, and up to as many empty ones that are spread over fewer than ten atoms. The optical permittivity is from r²SCAN in VASP.", "check_against_measurements": {"summary": "Barriers for holes were compared with 18 photoemission values from three groups, mostly of simple oxides on GaN. A change of insulator within one group's values was 0.63 eV off, against 1.03 eV for predicting no change, but among the metal oxides alone it was hardly better than predicting no change. Barriers for electrons failed the same check (1.6 eV off, no better than no change), and oxynitrides, the interface's own dipole and the other properties are unchecked.", "properties": {"barrier for holes": {"bar": "missed, with an error in a change of 0.63 eV, where 0.5 was allowed and predicting no change gives 1.03", "least_change_taken_as_resolved": "0.65 eV"}}, "failed": {"barrier for electrons": "an error in a change of 1.63 eV, against a bar of 0.50 and 1.60 for predicting no change"}}, "known_limit": "Against 12 measured cases on GaN and SiC, ten of this method's conduction edges were within about 0.8 eV, as often high as low. MgO's was about 3 eV too low, and that of an oxide of Al and Ti 1.5 eV too high. So a change in the barrier for electrons between insulators was no better than predicting none.", "caveats": ["By our own rule, a cell is partly crystallised if its cations' strongest Bragg peak is over half a perfect crystal's. Glassy ones have 0.15 to 0.4 of it, and some lie between.", "The hybrid's gaps of these glasses can miss those of real films by about 2 eV either way. Silica's is 9.9 eV against a measured 8.9 (Afanas'ev and Stesmans, 2000), and MgO's barriers on GaN are 2.3 eV for holes and 0.1 for electrons, against a measured 1.2 and 2.8 (Supardan and colleagues, 2019)."], "quench_ps": 13.8, "partly_crystallised": false, "density_g_cm3": 6.72, "optical_permittivity_zz": 3.809, "gap_ev": {"r2scan": 3.048, "hse06": 3.83, "dielectric_dependent_pbe0": 4.657, "dielectric_dependent_pbe0_with_vibrations": 4.669}, "cations": {"Hf": {"anions_around": 5.667, "median_bond_angstrom": 2.082}, "Sr": {"anions_around": 6.048, "median_bond_angstrom": 2.559}}, "largest_force_left_ev_angstrom": 0.048, "structure_from_learned_potential": {"lattice_angstrom": [[11.731, 0.0, 0.0], [0.0, 11.731, 0.0], [0.0, 0.0, 11.731]], "sites_fractional": [["Hf", 0.9544, 0.2279, 0.5007], ["Hf", 0.6663, 0.2683, 0.9245], ["O", 0.7047, 0.7639, 0.0107], ["Sr", 0.539, 0.6958, 0.6764], ["Sr", 0.4174, 0.1139, 0.9666], ["O", 0.9694, 0.1606, 0.6523], ["O", 0.6259, 0.5218, 0.534], ["Sr", 0.7332, 0.6531, 0.4402], ["O", 0.203, 0.6557, 0.9106], ["O", 0.8064, 0.315, 0.012], ["Hf", 0.159, 0.0126, 0.0097], ["N", 0.5663, 0.2362, 0.0793], ["O", 0.6824, 0.0604, 0.6036], ["Sr", 0.1164, 0.658, 0.1009], ["Sr", 0.2889, 0.6767, 0.5176], ["Hf", 0.6347, 0.6176, 0.9411], ["Sr", 0.7355, 0.4393, 0.6921], ["Sr", 0.965, 0.4433, 0.3004], ["O", 0.5495, 0.2759, 0.5674], ["O", 0.0838, 0.5485, 0.4387], ["Hf", 0.0314, 0.5198, 0.609], ["O", 0.5405, 0.9537, 0.062], ["O", 0.9526, 0.7411, 0.8325], ["O", 0.0962, 0.1822, 0.9479], ["O", 0.3769, 0.8382, 0.3897], ["Sr", 0.4307, 0.43, 0.8685], ["O", 0.5204, 0.0025, 0.8098], ["N", 0.9069, 0.639, 0.5764], ["Hf", 0.1535, 0.1414, 0.2624], ["O", 0.3736, 0.5043, 0.4208], ["Sr", 0.6778, 0.1831, 0.4116], ["Sr", 0.2094, 0.3753, 0.4093], ["N", 0.7218, 0.6294, 0.7853], ["Hf", 0.622, 0.9037, 0.9151], ["Sr", 0.3623, 0.7656, 0.9805], ["O", 0.9953, 0.9647, 0.954], ["O", 0.8971, 0.9052, 0.6411], ["O", 0.0109, 0.0525, 0.2148], ["N", 0.8296, 0.8783, 0.1468], ["Sr", 0.1299, 0.7915, 0.7463], ["Hf", 0.1457, 0.5085, 0.8499], ["O", 0.1332, 0.727, 0.3014], ["O", 0.9113, 0.8593, 0.4031], ["O", 0.4198, 0.0819, 0.6255], ["Hf", 0.7744, 0.9401, 0.5249], ["Sr", 0.9178, 0.1532, 0.0582], ["O", 0.7126, 0.0845, 0.9661], ["O", 0.5363, 0.767, 0.8684], ["O", 0.993, 0.4646, 0.774], ["Sr", 0.8831, 0.5004, 0.9467], ["Hf", 0.8635, 0.9795, 0.2793], ["O", 0.3147, 0.218, 0.3335], ["Hf", 0.5635, 0.1553, 0.6922], ["Sr", 0.541, 0.8552, 0.2602], ["O", 0.7294, 0.553, 0.0812], ["O", 0.3646, 0.7386, 0.1813], ["Hf", 0.4341, 0.2552, 0.2149], ["O", 0.1145, 0.7833, 0.5336], ["O", 0.8401, 0.3293, 0.416], ["Hf", 0.786, 0.7004, 0.1671], ["O", 0.5196, 0.0997, 0.2656], ["O", 0.3519, 0.8079, 0.6811], ["O", 0.7753, 0.8839, 0.841], ["O", 0.8867, 0.6338, 0.2963], ["O", 0.6424, 0.4351, 0.8895], ["O", 0.1894, 0.8718, 0.102], ["O", 0.4343, 0.5028, 0.6672], ["Hf", 0.8324, 0.7406, 0.7075], ["Sr", 0.3845, 0.0463, 0.4289], ["Hf", 0.1803, 0.3068, 0.0555], ["Sr", 0.0679, 0.9831, 0.5219], ["O", 0.7738, 0.1321, 0.2194], ["O", 0.3398, 0.3626, 0.1117], ["O", 0.5034, 0.2387, 0.8324], ["O", 0.6402, 0.6813, 0.26], ["N", 0.0972, 0.3041, 0.2039], ["O", 0.5346, 0.3586, 0.2996], ["O", 0.0967, 0.181, 0.427], ["O", 0.1681, 0.5816, 0.6839], ["O", 0.4791, 0.5841, 0.9997], ["Hf", 0.3499, 0.965, 0.7297], ["Hf", 0.0078, 0.7128, 0.4259], ["Hf", 0.6367, 0.088, 0.1293], ["Sr", 0.8483, 0.0654, 0.7757], ["O", 0.7166, 0.2312, 0.7629], ["O", 0.2826, 0.9686, 0.8969], ["O", 0.1954, 0.0113, 0.6848], ["O", 0.6998, 0.7962, 0.5858], ["N", 0.2485, 0.1314, 0.1066], ["O", 0.0588, 0.3579, 0.5636], ["Hf", 0.2519, 0.8385, 0.268], ["Hf", 0.488, 0.4352, 0.5265], ["O", 0.085, 0.4648, 0.0086], ["O", 0.7005, 0.9507, 0.3664], ["Hf", 0.8857, 0.8324, 0.9706], ["Sr", 0.4579, 0.559, 0.211], ["Sr", 0.7056, 0.3743, 0.1837], ["Sr", 0.1377, 0.2162, 0.7437], ["O", 0.9251, 0.6833, 0.0522], ["O", 0.209, 0.9902, 0.3394], ["O", 0.8713, 0.0803, 0.448], ["O", 0.2368, 0.3687, 0.8613]]}, "structure_after_r2scan": {"lattice_angstrom": [[11.959, 0.082, -0.026], [0.082, 11.551, -0.011], [-0.026, -0.011, 11.693]], "sites_fractional": [["Hf", 0.9524, 0.2302, 0.5026], ["Hf", 0.6601, 0.2686, 0.9263], ["O", 0.7047, 0.7657, 0.0093], ["Sr", 0.5428, 0.7011, 0.6678], ["Sr", 0.4158, 0.1172, 0.9699], ["O", 0.9635, 0.1657, 0.6557], ["O", 0.6211, 0.5276, 0.525], ["Sr", 0.7417, 0.6483, 0.4359], ["O", 0.203, 0.6593, 0.9155], ["O", 0.7997, 0.3137, 0.0123], ["Hf", 0.1581, 0.0145, 0.0103], ["N", 0.5649, 0.2371, 0.0854], ["O", 0.6779, 0.0575, 0.6009], ["Sr", 0.1091, 0.6642, 0.1026], ["Sr", 0.2885, 0.6696, 0.5231], ["Hf", 0.635, 0.6165, 0.9367], ["Sr", 0.7257, 0.4311, 0.6821], ["Sr", 0.9676, 0.4423, 0.3047], ["O", 0.5536, 0.2813, 0.572], ["O", 0.0876, 0.5477, 0.4438], ["Hf", 0.0345, 0.5191, 0.6139], ["O", 0.5408, 0.9525, 0.0631], ["O", 0.9531, 0.7393, 0.8288], ["O", 0.0929, 0.1858, 0.9545], ["O", 0.3785, 0.8318, 0.3918], ["Sr", 0.43, 0.4371, 0.8465], ["O", 0.5162, 0.0027, 0.8103], ["N", 0.9108, 0.638, 0.5738], ["Hf", 0.1527, 0.1387, 0.2656], ["O", 0.3704, 0.5039, 0.4076], ["Sr", 0.6782, 0.184, 0.4143], ["Sr", 0.2102, 0.3733, 0.411], ["N", 0.7246, 0.6254, 0.7808], ["Hf", 0.6221, 0.9043, 0.9153], ["Sr", 0.3649, 0.7662, 0.9768], ["O", 0.996, 0.9625, 0.9524], ["O", 0.8965, 0.9068, 0.64], ["O", 0.0109, 0.055, 0.2151], ["N", 0.8339, 0.88, 0.1429], ["Sr", 0.1295, 0.7948, 0.7503], ["Hf", 0.1476, 0.5092, 0.8572], ["O", 0.1388, 0.724, 0.304], ["O", 0.9151, 0.8603, 0.402], ["O", 0.4172, 0.0868, 0.6266], ["Hf", 0.7763, 0.9392, 0.5221], ["Sr", 0.9151, 0.1506, 0.0559], ["O", 0.7075, 0.0808, 0.9681], ["O", 0.5396, 0.7657, 0.8645], ["O", 0.0029, 0.4558, 0.777], ["Sr", 0.8844, 0.4958, 0.9427], ["Hf", 0.8654, 0.9805, 0.2775], ["O", 0.3163, 0.2135, 0.3384], ["Hf", 0.5613, 0.1535, 0.6932], ["Sr", 0.5401, 0.8501, 0.2615], ["O", 0.732, 0.5519, 0.0753], ["O", 0.3696, 0.7413, 0.1781], ["Hf", 0.4359, 0.2539, 0.225], ["O", 0.1155, 0.7832, 0.5369], ["O", 0.8375, 0.3368, 0.4257], ["Hf", 0.7876, 0.7006, 0.1628], ["O", 0.5208, 0.0955, 0.2697], ["O", 0.3517, 0.8109, 0.6832], ["O", 0.7729, 0.8832, 0.8375], ["O", 0.8935, 0.635, 0.2911], ["O", 0.6364, 0.435, 0.8832], ["O", 0.1891, 0.8727, 0.1049], ["O", 0.4299, 0.5098, 0.6466], ["Hf", 0.8331, 0.7382, 0.7054], ["Sr", 0.3837, 0.0403, 0.4325], ["Hf", 0.1838, 0.3079, 0.0627], ["Sr", 0.0666, 0.984, 0.5238], ["O", 0.7732, 0.1359, 0.2194], ["O", 0.34, 0.3642, 0.1264], ["O", 0.5018, 0.2401, 0.834], ["O", 0.6473, 0.678, 0.2572], ["N", 0.1036, 0.3086, 0.2121], ["O", 0.5375, 0.3547, 0.3152], ["O", 0.0914, 0.179, 0.427], ["O", 0.1681, 0.5826, 0.6901], ["O", 0.4804, 0.5821, 0.9927], ["Hf", 0.3471, 0.9699, 0.7309], ["Hf", 0.0123, 0.7125, 0.4277], ["Hf", 0.6366, 0.0857, 0.1331], ["Sr", 0.8442, 0.0657, 0.7732], ["O", 0.711, 0.2271, 0.7652], ["O", 0.2811, 0.9714, 0.8984], ["O", 0.1948, 0.0166, 0.6848], ["O", 0.7047, 0.7936, 0.5812], ["N", 0.2476, 0.1321, 0.1087], ["O", 0.0605, 0.3558, 0.5641], ["Hf", 0.2552, 0.8347, 0.269], ["Hf", 0.4905, 0.4358, 0.5079], ["O", 0.085, 0.4673, 0.0131], ["O", 0.7059, 0.9496, 0.3614], ["Hf", 0.8837, 0.8329, 0.9664], ["Sr", 0.4488, 0.5537, 0.2025], ["Sr", 0.7046, 0.3771, 0.1864], ["Sr", 0.1279, 0.2236, 0.7483], ["O", 0.9221, 0.6809, 0.0465], ["O", 0.2104, 0.9869, 0.3424], ["O", 0.8696, 0.0833, 0.4491], ["O", 0.2418, 0.3693, 0.8696]]}, "run_times": ["r²SCAN and HSE06 on the channel's crystal in our DFT code (4 atoms): 11 s on 16 vCPUs (Intel Xeon).", "melt, quench and vibrations of the glass with PET-MAD, 6 runs (102 atoms): 2,044 to 2,172 s each on 4 vCPUs (AMD EPYC).", "r²SCAN relaxation of the glass in our DFT code, 6 runs (102 atoms): 205 to 390 s each on 16 vCPUs (AMD EPYC, Intel Xeon).", "levels of the glass in our DFT code, once with HSE06 and twice with dielectric-dependent PBE0, 6 runs (102 atoms): 421 to 715 s each on 16 vCPUs (AMD EPYC).", "melt and quench of the insulator on the channel with PET-MAD, 10 runs (283 atoms): 630 to 1,562 s each on 16 vCPUs (AMD EPYC).", "r²SCAN relaxation of the stack in our DFT code, 10 runs (373 atoms): 557 to 1,647 s each on 16 vCPUs (Intel Xeon)."]}